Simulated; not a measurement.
{"formula": "HfRhGa2", "space_group": "Cmcm", "property": "Bader charges", "method": {"name": "r²SCAN, with Bader's analysis of the density", "program": "our DFT code", "known_error": "In our tests on over 100 crystals, our DFT code's and VASP's mean charges of an element differed by 0.01 e in the median, and by about 0.3 e at most, in perchlorates, where our DFT code's match a calculation with all the electrons."}, "notes": ["A Bader charge is not an oxidation state: in a salt it's usually smaller, and in an alloy it also counts how the atoms share the space.", "Our own script averages the atoms' charges, and gives any maximum of the density on a bond between two like atoms of a non-metal or metalloid to those atoms.", "Electrons between the atoms, as in an electride, count as an atom's unless the density has a maximum there.", "The values leave out spin–orbit coupling."], "values": {"mean_charges_e": {"Hf": 1.64, "Rh": -1.36, "Ga": -0.14}, "mean_basin_volumes_Å3": {"Hf": 14.5, "Rh": 19.7, "Ga": 15.2}}, "structure": {"cell": {"a": 4.194, "b": 9.672, "c": 6.376}, "sites": [["Hf", "4c", 0, 0.0815, 0.25], ["Rh", "4c", 0, 0.7981, 0.25], ["Ga", "8f", 0, 0.3706, 0.0484]], "relaxed_in": "r²SCAN", "starting_structure": "a calculated one from the Alexandria database"}, "ground_state": {"method": "r²SCAN", "program": "our DFT code", "energy_above_hull_meV_per_atom": 34, "magnetic_order": "none"}, "notes_on_the_results": {"notes": ["The remaining notes are on the crystal's structure and ground state.", "The crystal lies 34 meV per atom above another structure of this formula, one from Alexandria in space group I4mm."]}, "run_times": {"this_property": ["Our DFT code, r²SCAN single point with Bader charges (8 atoms, 750 k-points): 37 s on 4 vCPUs (Intel Xeon)."]}}